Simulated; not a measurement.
{"formula": "C6H4CdN4S2", "space_group": "P2_1/m", "property": "dielectric response", "method": {"name": "r²SCAN perturbation theory for the field, and r²SCAN+rVV10 finite displacements for the vibrations, at 0 K", "program": "dft"}, "notes": ["Harmonic stretches of bonds to H lie several per cent above the real ones.", "Any group that turns in the real crystal, and would add to the static permittivity, is held here in one orientation.", "The indices and the reflectance, at normal incidence, hold well below the gap and above the vibrations, and the polarisability is by Clausius and Mossotti's relation. A single permittivity is a mean over directions, and the single index and the reflectance follow from the mean electronic permittivity. The principal indices are listed lowest first, and the birefringence is their spread.", "Tensors have x along a and y in the plane of a and b, and a Born tensor is that of the atom at its site's listed position, with a row for each direction of the field. An element's sites are numbered in the structure's order.", "The listed frequencies are harmonic, at Γ and transverse, with each degenerate set given once. Stability away from Γ wasn't calculated.", "The remaining notes are on the crystal's structure and ground state.", "The gap in r²SCAN+rVV10 is typically 20 to 30% too narrow, by our tests."], "caution": "Some of these results are doubtful; see the notes after them.", "structure": {"cell": {"a": 5.562, "b": 12.391, "c": 6.89, "beta": 104.61}, "sites": [["Cd", "2a", 0, 0, 0], ["C", "2e", 0.1017, 0.25, 0.1157], ["C", "2e", 0.5405, 0.25, 0.3883], ["C", "4f", 0.4214, 0.1548, 0.315], ["C", "4f", 0.4382, 0.0963, 0.8096], ["N", "4f", 0.2019, 0.1548, 0.1788], ["N", "4f", 0.3515, 0.6007, 0.1022], ["H", "2e", 0.718, 0.25, 0.4985], ["H", "2e", 0.9246, 0.25, 0.0045], ["H", "4f", 0.5026, 0.0769, 0.3641], ["S", "4f", 0.1488, 0.0874, 0.6842]], "relaxed_in": "r²SCAN+rVV10", "starting_structure": "a measured one from the Crystallography Open Database"}, "values": {"static_permittivity": 5.14, "electronic_permittivity": 3.18, "ionic_permittivity": 1.95, "refractive_index": 1.78, "principal_refractive_indices": [1.643, 1.727, 1.967], "birefringence": 0.324, "reflectance_below_the_gap": 0.079, "electronic_polarisability_Å3_per_formula_unit": 23.1, "static_permittivity_tensor": [[5.97, 0, -0.26], [0, 4.62, 0], [-0.26, 0, 4.82]], "electronic_permittivity_tensor": [[3.55, 0, 0.52], [0, 2.98, 0], [0.52, 0, 3.01]], "born_charges_e": [{"site": "Cd", "mean": 2.63, "tensor": [[3.21, -0.07, -0.25], [0.41, 2.51, 0.16], [0.28, -0.11, 2.18]]}, {"site": "C1", "mean": 0.52, "tensor": [[0.39, 0, 0.22], [0, 0.73, 0], [0.16, 0, 0.43]]}, {"site": "C2", "mean": -0.38, "tensor": [[-0.06, 0, 0.01], [0, -1.04, 0], [0.02, 0, -0.03]]}, {"site": "C3", "mean": 0.51, "tensor": [[0.35, -0.13, 0.15], [0.39, 0.71, 0.23], [0.09, -0.17, 0.47]]}, {"site": "C4", "mean": 0.87, "tensor": [[2.17, 0.2, 1.4], [0.08, -0.06, 0.05], [1.04, 0.03, 0.51]]}, {"site": "N1", "mean": -0.86, "tensor": [[-0.76, 0.11, -0.26], [-0.18, -1.02, -0.16], [-0.29, 0.08, -0.81]]}, {"site": "N2", "mean": -1.33, "tensor": [[-2.38, -0.17, -0.86], [0.01, -0.67, 0.04], [-0.78, -0.08, -0.94]]}, {"site": "H1", "mean": 0.15, "tensor": [[0.19, 0, -0.04], [0, 0.14, 0], [-0.02, 0, 0.13]]}, {"site": "H2", "mean": 0.21, "tensor": [[0.27, 0, 0.05], [0, 0.23, 0], [0.07, 0, 0.13]]}, {"site": "H3", "mean": 0.1, "tensor": [[0.11, -0.03, -0.03], [-0.04, 0.1, 0.04], [-0.05, 0.11, 0.08]]}, {"site": "S", "mean": -0.85, "tensor": [[-1.49, -0.21, -0.4], [-0.07, -0.34, 0.1], [-0.27, 0.06, -0.72]]}], "infrared_active_frequencies_cm-1": [14, 41, 67, 69, 86, 98, 102, 104, 118, 122, 132, 135, 153, 165, 197, 198, 203, 235, 244, 361, 419, 475, 479, 479, 480, 666, 694, 722, 815, 817, 827, 996, 999, 1026, 1038, 1089, 1107, 1161, 1226, 1283, 1392, 1432, 1498, 1598, 1620, 2107, 2114, 3176, 3178, 3185, 3192], "permittivity_that_each_adds": [0.03, 0.0, 0.16, 0.01, 0.02, 0.2, 0.01, 0.57, 0.16, 0.04, 0.07, 0.31, 0.05, 0.01, 0.03, 0.0, 0.03, 0.04, 0.11, 0.0, 0.0, 0.0, 0.0, 0.0, 0.0, 0.01, 0.0, 0.02, 0.0, 0.0, 0.0, 0.0, 0.0, 0.0, 0.0, 0.0, 0.0, 0.0, 0.0, 0.0, 0.0, 0.01, 0.0, 0.0, 0.01, 0.0, 0.04, 0.0, 0.0, 0.0, 0.0], "other_optical_frequencies_cm-1": [73, 78, 79, 98, 112, 119, 120, 124, 132, 134, 140, 166, 171, 190, 217, 222, 363, 423, 482, 483, 484, 487, 667, 693, 726, 815, 816, 829, 997, 1005, 1029, 1038, 1089, 1108, 1158, 1226, 1282, 1390, 1430, 1500, 1597, 1626, 2106, 2113, 3175, 3178, 3183, 3191], "highest_polar_longitudinal_frequency_cm-1": 3192}, "ground_state": {"method": "r²SCAN+rVV10", "program": "dft", "energy_above_hull_meV_per_atom": 255, "magnetic_order": "none"}, "notes_on_the_results": {"notes": ["Light that passes straight through the layers has indices of 1.727 and 1.862, which differ by 0.135.", "For a field straight across the layers the static permittivity is 4.82. Of the 1.95 that the ions add to the mean permittivity, 0.57 comes from the vibration at 104 cm⁻¹ (kinetic energy 38% N, 38% Cd and 15% C), 0.31 from that at 135 cm⁻¹ (34% N, 27% S, 21% C and 17% Cd) and 0.20 from that at 98 cm⁻¹ (43% C and 33% S). The lowest vibration that adds 0.1 or more is at 67 cm⁻¹ (65% S and 18% Cd), and adds 0.16. The polar vibrations' mean frequency, weighted by what each adds and taken over inverse squares, is 111 cm⁻¹. That leaves out those under 67 cm⁻¹, which together add only 0.03.", "The lowest optical vibration's kinetic energy is 51% Cd, 20% S, 15% N and 13% C, and the highest one's 91% H.", "The lowest frequency is too near zero to tell whether the crystal would distort, since for such a vibration a real one under 20 cm⁻¹ can't be told from an imaginary one.", "The structure's symmetry forbids piezoelectricity.", "The remaining notes are on the crystal's structure and ground state.", "Its volume ends 5% smaller than in the measured structure from which it began. The calculation leaves out thermal and zero-point expansion."], "on_the_method": {"known_error": "In our tests against measurements, in r²SCAN, electronic permittivities of main-group and closed-shell compounds were typically 4% too high (65 crystals), and static ones under 20 were 4% off (85, mostly measured at room temperature), but no tested crystal was molecular or hydrogen-bonded."}}, "run_times": {"this_property": ["r²SCAN+rVV10 finite-difference Γ-point phonons with their ground state (34 atoms, 40 k-points): 9.7 min on 16 vCPUs (Intel Xeon).", "r²SCAN DFPT permittivity and Born charges with their ground state (34 atoms, 40 k-points, further k-points of its own for the field's response): 26 s on 16 vCPUs (AMD EPYC).", "Together these used 2.7 vCPU-hours."]}}